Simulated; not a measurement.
{"formula": "HfMnRh2", "space_group": "Fm-3m", "property": "magnetocrystalline anisotropy and orbital moments", "method": {"name": "r²SCAN with spin–orbit coupling, by second variation with a local stand-in for r²SCAN's exchange–correlation kernel in the spins' response", "program": "dft", "known_error": "We haven't tested its orbital moments against measurements."}, "notes": ["Orbital moments are means over a site's atoms, within atomic spheres, in second variation, and positive where parallel to the atom's spin.", "The finest k-mesh has 729 points, with 47 empty bands and a smearing of 0.1 eV.", "The remaining notes are on the crystal's structure and ground state.", "r²SCAN can give a metal moments that are too large, or that the real one lacks, and can choose the wrong order."], "values": {"anisotropy_constant_MJ_per_m3": null, "spin_magnetisation_T": 0.9, "orbital_moments_μB": {"spins along a": {"Mn": 0.007, "Rh": 0.021}}}, "structure": {"cell": {"a": 6.301}, "sites": [["Hf", "4a", 0, 0, 0], ["Mn", "4b", 0.5, 0.5, 0.5], ["Rh", "8c", 0.25, 0.25, 0.25]], "relaxed_in": "r²SCAN", "starting_structure": "a calculated one from the Open Quantum Materials Database"}, "ground_state": {"method": "r²SCAN", "program": "dft", "energy_above_hull_meV_per_atom": 0, "magnetic_order": "ferromagnetic"}, "notes_on_the_results": {"notes": ["Spin–orbit coupling is added to the collinear state by second variation. In r²SCAN the spin moments within atomic spheres are Hf −0.04, Mn 4.10, Rh 0.41 μB.", "The crystal and its order are cubic, so to second order in the coupling no direction is favoured. The fourth-order constant that is left isn't calculated. In a metal it is usually some hundredths of a MJ/m³, but can be much more where an atom has a large orbital moment.", "The remaining notes are on the crystal's structure and ground state.", "Spin–orbit coupling takes the ground state's density of states at the Fermi level from 0.26 to 0.19 per eV per atom."]}, "run_times": {"this_property": ["r²SCAN single point with force-theorem magnetic anisotropy (4 atoms, 9×9×9 k-mesh, spin-polarised): 20 s on 4 vCPUs (AMD EPYC)."]}}